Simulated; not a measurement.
{"formula": "Sc3NiC4", "space_group": "Immm", "property": "vacancy", "of": {"defect": "Ni vacancy", "charge": 0}, "method": {"name": "r²SCAN supercell, relaxed in a fixed cell", "program": "dft", "known_error": "In 25 pure metals the vacancy's energy was 0.3 eV from the measured one on average and up to 1.1 eV off; no alloy or metallic compound was checked, and of magnetic compounds only two oxides, whose O vacancies were 0.3 and 0.9 eV too high."}, "notes": ["It is in a supercell of 72 atoms that repeats every 10.2 Å.", "In the compound the chemical potential of Ni is at most its element's, and wherever it is lower, the vacancy costs less by as much."], "structure": {"cell": {"a": 3.446, "b": 4.353, "c": 11.843}, "sites": [["Sc", "2a", 0, 0, 0], ["Sc", "4j", 0.5, 0, 0.3126], ["Ni", "2c", 0.5, 0.5, 0], ["C", "8l", 0, 0.3329, 0.3759]], "relaxed_in": "r²SCAN", "starting_structure": "a calculated one from the Materials Project"}, "values": {"formation_energy_with_its_atom_put_in_its_element_eV": 2.22, "the_same_with_no_atom_moved_eV": 3.28, "element_as": "ferromagnetic fcc Ni (space group Fm-3m)", "change_of_net_moment_muB": 0.0}, "ground_state": {"method": "r²SCAN", "program": "dft", "energy_above_hull_meV_per_atom": 0, "magnetic_order": "none"}, "notes_on_the_results": {"notes": ["Relaxing moves the nearest atoms: 4 C by 0.19 Å outwards.", "A learned potential (PET-OMat) gave DFT its first guess, and found no other low minimum by pushing the atoms around this vacancy."]}, "run_times": {"this_property": ["The learned potential PET-OMat, relaxations of a supercell with a vacancy (71 atoms, 1 defect position): 50 s on 16 vCPUs (AMD EPYC).", "r²SCAN relaxation in a fixed cell, 2 runs (3×3×3 k-mesh): 24 s (71 atoms, 5 steps) and 25 s (72 atoms, 4 steps) on 16 vCPUs (AMD EPYC).", "r²SCAN single point, 5 runs: from 21 s (71 atoms, 3×3×3 k-mesh) to 74 s (71 atoms, 192 k-points) on 16 vCPUs (AMD EPYC), summing to 3.3 min.", "r²SCAN single point (8 atoms, 243 k-points): 7 s on 4 vCPUs (AMD EPYC).", "Together these used 80 vCPU-minutes.", "Its runs, timed or not, include those on the perfect crystal, but not any shared ones behind its element's energy."]}}